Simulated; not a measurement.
{"material": "amorphous Mg₀.₆Sr₀.₄O₁ on 4H-SiC", "family": "amorphous insulators on GaN and silicon carbide", "design": {"channel": "4H-SiC", "host": "Mg", "guest": "Sr", "share": 0.4, "nitrogen": 0}, "what": "one periodic stack of amorphous Mg₀.₆Sr₀.₄O₁ and 4H-SiC(0001), with two interfaces", "formula": "Mg33Sr22C120H24O67Si120", "method": "Quenched from the melt with the learned potential PET-MAD, and partly relaxed in r²SCAN with the channel's inner planes held. The barriers use this stack's line-up, HSE06 edges for the channel, and dielectric-dependent PBE0 edges for the vibrating glass. The channel is two mirrored halves, whose backs are capped with hydrogen and face each other across a gap.", "check_against_measurements": {"summary": "Barriers for holes were compared with 18 photoemission values from three groups, mostly of simple oxides on GaN. A change of insulator within one group's values was 0.63 eV off, against 1.03 eV for predicting no change, but among the metal oxides alone it was hardly better than predicting no change. Barriers for electrons failed the same check (1.6 eV off, no better than no change), and oxynitrides, the interface's own dipole and the other properties are unchecked.", "properties": {"barrier for holes": {"bar": "missed, with an error in a change of 0.63 eV, where 0.5 was allowed and predicting no change gives 1.03", "least_change_taken_as_resolved": "0.65 eV"}}, "failed": {"barrier for electrons": "an error in a change of 1.63 eV, against a bar of 0.50 and 1.60 for predicting no change"}}, "known_limit": "Against 12 measured cases on GaN and SiC, ten of this method's conduction edges were within about 0.8 eV, as often high as low. MgO's was about 3 eV too low, and that of an oxide of Al and Ti 1.5 eV too high. So a change in the barrier for electrons between insulators was no better than predicting none.", "caveats": ["By our own rule, a cell is partly crystallised if its cations' strongest Bragg peak is over half a perfect crystal's. Glassy ones have 0.15 to 0.4 of it, and some lie between.", "The hybrid's gaps of these glasses can miss those of real films by about 2 eV either way. Silica's is 9.9 eV against a measured 8.9 (Afanas'ev and Stesmans, 2000), and MgO's barriers on GaN are 2.3 eV for holes and 0.1 for electrons, against a measured 1.2 and 2.8 (Supardan and colleagues, 2019)."], "why_null": "On GaN, this method put the conduction edge about 3 eV too low for MgO, and 1.5 eV too high for an oxide of Al and Ti, so it gives no barrier for electrons for insulators like those.", "quench_ps": 13.8, "partly_crystallised": false, "strongest_bragg_peak_of_the_cations": 0.203, "barriers_ev": {"electrons": null, "holes": 2.267}, "r2scan_gap_at_one_k_point_ev": 1.173, "largest_force_left_ev_angstrom": 0.131, "structure_from_learned_potential": {"lattice_angstrom": [[9.228, 5.328, 0.0], [-9.228, 5.328, 0.0], [0.0, 0.0, 48.575]], "sites_fractional": [["Si", 0.001, 0.5033, 0.5656], ["Si", 0.1657, 0.8323, 0.5648], ["Si", 0.9992, 0.0006, 0.5642], ["Si", 0.1687, 0.3364, 0.5654], ["Si", 0.3312, 0.667, 0.5652], ["Si", 0.3358, 0.1673, 0.5639], ["Si", 0.5012, 0.5022, 0.5652], ["Si", 0.6642, 0.8326, 0.5641], ["Si", 0.5, 0.0006, 0.5651], ["Si", 0.6684, 0.335, 0.5639], ["Si", 0.8349, 0.6703, 0.5645], ["Si", 0.8371, 0.1698, 0.5634], ["C", 0.1657, 0.6672, 0.5515], ["C", 0.3343, 0.0001, 0.5517], ["C", 0.1677, 0.1686, 0.5521], ["C", 0.3338, 0.5013, 0.5519], ["C", 0.4984, 0.8342, 0.5518], ["C", 0.5008, 0.3346, 0.5514], ["C", 0.6664, 0.6676, 0.5514], ["C", 0.8332, 0.0006, 0.5512], ["C", 0.667, 0.1661, 0.5515], ["C", 0.8348, 0.5023, 0.5517], ["C", 0.0019, 0.836, 0.5512], ["C", 0.003, 0.3367, 0.5517], ["Si", 0.1661, 0.6665, 0.5127], ["Si", 0.3336, 0.9998, 0.5125], ["Si", 0.1668, 0.1672, 0.5127], ["Si", 0.3332, 0.5002, 0.5128], ["Si", 0.4994, 0.8335, 0.5127], ["Si", 0.5001, 0.3337, 0.5125], ["Si", 0.6663, 0.6666, 0.5126], ["Si", 0.8333, 0.9999, 0.5123], ["Si", 0.6663, 0.1661, 0.5124], ["Si", 0.8339, 0.5006, 0.5127], ["Si", 0.0004, 0.8337, 0.5125], ["Si", 0.0009, 0.3344, 0.5126], ["C", 0.1667, 0.5, 0.4995], ["C", 0.3333, 0.8333, 0.4995], ["C", 0.1667, 1.0, 0.4995], ["C", 0.3333, 0.3333, 0.4995], ["C", 0.5, 0.6667, 0.4995], ["C", 0.5, 0.1667, 0.4995], ["C", 0.6667, 0.5, 0.4995], ["C", 0.8333, 0.8333, 0.4995], ["C", 0.6667, 1.0, 0.4995], ["C", 0.8333, 0.3333, 0.4995], ["C", 0.0, 0.6667, 0.4995], ["C", 0.0, 0.1667, 0.4995], ["Si", 0.1667, 0.5, 0.4605], ["Si", 0.3333, 0.8333, 0.4605], ["Si", 0.1667, 1.0, 0.4605], ["Si", 0.3333, 0.3333, 0.4605], ["Si", 0.5, 0.6667, 0.4605], ["Si", 0.5, 0.1667, 0.4605], ["Si", 0.6667, 0.5, 0.4605], ["Si", 0.8333, 0.8333, 0.4605], ["Si", 0.6667, 1.0, 0.4605], ["Si", 0.8333, 0.3333, 0.4605], ["Si", 0.0, 0.6667, 0.4605], ["Si", 0.0, 0.1667, 0.4605], ["C", 0.1667, 0.6667, 0.4475], ["C", 0.3333, 0.0, 0.4475], ["C", 0.1667, 0.1667, 0.4475], ["C", 0.3333, 0.5, 0.4475], ["C", 0.5, 0.8333, 0.4475], ["C", 0.5, 0.3333, 0.4475], ["C", 0.6667, 0.6667, 0.4475], ["C", 0.8333, 0.0, 0.4475], ["C", 0.6667, 0.1667, 0.4475], ["C", 0.8333, 0.5, 0.4475], ["C", 0.0, 0.8333, 0.4475], ["C", 0.0, 0.3333, 0.4475], ["Si", 0.1667, 0.6667, 0.4086], ["Si", 0.3333, 0.0, 0.4086], ["Si", 0.1667, 0.1667, 0.4086], ["Si", 0.3333, 0.5, 0.4086], ["Si", 0.5, 0.8333, 0.4086], ["Si", 0.5, 0.3333, 0.4086], ["Si", 0.6667, 0.6667, 0.4086], ["Si", 0.8333, 0.0, 0.4086], ["Si", 0.6667, 0.1667, 0.4086], ["Si", 0.8333, 0.5, 0.4086], ["Si", 0.0, 0.8333, 0.4086], ["Si", 0.0, 0.3333, 0.4086], ["C", 1.0, 0.5, 0.3958], ["C", 0.1667, 0.8333, 0.3958], ["C", 0.0, 0.0, 0.3958], ["C", 0.1667, 0.3333, 0.3958], ["C", 0.3333, 0.6667, 0.3958], ["C", 0.3333, 0.1667, 0.3958], ["C", 0.5, 0.5, 0.3958], ["C", 0.6667, 0.8333, 0.3958], ["C", 0.5, 1.0, 0.3958], ["C", 0.6667, 0.3333, 0.3958], ["C", 0.8333, 0.6667, 0.3958], ["C", 0.8333, 0.1667, 0.3958], ["Si", 1.0, 0.5, 0.3568], ["Si", 0.1667, 0.8333, 0.3568], ["Si", 0.0, 0.0, 0.3568], ["Si", 0.1667, 0.3333, 0.3568], ["Si", 0.3333, 0.6667, 0.3568], ["Si", 0.3333, 0.1667, 0.3568], ["Si", 0.5, 0.5, 0.3568], ["Si", 0.6667, 0.8333, 0.3568], ["Si", 0.5, 1.0, 0.3568], ["Si", 0.6667, 0.3333, 0.3568], ["Si", 0.8333, 0.6667, 0.3568], ["Si", 0.8333, 0.1667, 0.3568], ["C", 0.1667, 0.6667, 0.3438], ["C", 0.3333, 0.0, 0.3438], ["C", 0.1667, 0.1667, 0.3438], ["C", 0.3333, 0.5, 0.3438], ["C", 0.5, 0.8333, 0.3438], ["C", 0.5, 0.3333, 0.3438], ["C", 0.6667, 0.6667, 0.3438], ["C", 0.8333, 0.0, 0.3438], ["C", 0.6667, 0.1667, 0.3438], ["C", 0.8333, 0.5, 0.3438], ["C", 0.0, 0.8333, 0.3438], ["C", 0.0, 0.3333, 0.3438], ["H", 0.1667, 0.6667, 0.3218], ["H", 0.3333, 0.0, 0.3218], ["H", 0.1667, 0.1667, 0.3218], ["H", 0.3333, 0.5, 0.3218], ["H", 0.5, 0.8333, 0.3218], ["H", 0.5, 0.3333, 0.3218], ["H", 0.6667, 0.6667, 0.3218], ["H", 0.8333, 0.0, 0.3218], ["H", 0.6667, 0.1667, 0.3218], ["H", 0.8333, 0.5, 0.3218], ["H", 0.0, 0.8333, 0.3218], ["H", 0.0, 0.3333, 0.3218], ["Si", 0.0021, 0.5009, 0.9986], ["Si", 0.1705, 0.8356, 0.0007], ["Si", 0.9989, 0.0011, 0.9975], ["Si", 0.1646, 0.3295, 0.9998], ["Si", 0.3319, 0.6649, 0.011], ["Si", 0.3295, 0.1637, 0.0012], ["Si", 0.4993, 0.5003, 0.0002], ["Si", 0.6649, 0.8296, 0.9986], ["Si", 0.5002, 1.0, 0.9993], ["Si", 0.6618, 0.3334, 0.9964], ["Si", 0.8339, 0.6657, 0.9994], ["Si", 0.8309, 0.1684, 0.9994], ["C", 0.1648, 0.6664, 0.014], ["C", 0.3353, 0.0002, 0.0138], ["C", 0.1636, 0.1647, 0.0132], ["C", 0.3318, 0.497, 0.0135], ["C", 0.5009, 0.8333, 0.0132], ["C", 0.4979, 0.3335, 0.0126], ["C", 0.666, 0.666, 0.0129], ["C", 0.8303, 0.9983, 0.0116], ["C", 0.6638, 0.1679, 0.0119], ["C", 0.8328, 0.4975, 0.0114], ["C", 0.0011, 0.8345, 0.0121], ["C", 0.0005, 0.3343, 0.0128], ["Si", 0.1648, 0.6664, 0.0531], ["Si", 0.3339, 0.0007, 0.0521], ["Si", 0.1651, 0.1656, 0.0517], ["Si", 0.333, 0.4981, 0.053], ["Si", 0.5018, 0.835, 0.0528], ["Si", 0.5006, 0.3335, 0.0515], ["Si", 0.6673, 0.6668, 0.0516], ["Si", 0.8333, 0.9995, 0.051], ["Si", 0.6661, 0.1679, 0.051], ["Si", 0.8325, 0.4985, 0.0509], ["Si", 0.0001, 0.8343, 0.0512], ["Si", 0.9993, 0.333, 0.0514], ["C", 0.1667, 0.5, 0.0647], ["C", 0.3333, 0.8333, 0.0647], ["C", 0.1667, 1.0, 0.0647], ["C", 0.3333, 0.3333, 0.0647], ["C", 0.5, 0.6667, 0.0647], ["C", 0.5, 0.1667, 0.0647], ["C", 0.6667, 0.5, 0.0647], ["C", 0.8333, 0.8333, 0.0647], ["C", 0.6667, 1.0, 0.0647], ["C", 0.8333, 0.3333, 0.0647], ["C", 0.0, 0.6667, 0.0647], ["C", 0.0, 0.1667, 0.0647], ["Si", 0.1667, 0.5, 0.1037], ["Si", 0.3333, 0.8333, 0.1037], ["Si", 0.1667, 1.0, 0.1037], ["Si", 0.3333, 0.3333, 0.1037], ["Si", 0.5, 0.6667, 0.1037], ["Si", 0.5, 0.1667, 0.1037], ["Si", 0.6667, 0.5, 0.1037], ["Si", 0.8333, 0.8333, 0.1037], ["Si", 0.6667, 1.0, 0.1037], ["Si", 0.8333, 0.3333, 0.1037], ["Si", 0.0, 0.6667, 0.1037], ["Si", 0.0, 0.1667, 0.1037], ["C", 0.1667, 0.6667, 0.1167], ["C", 0.3333, 0.0, 0.1167], ["C", 0.1667, 0.1667, 0.1167], ["C", 0.3333, 0.5, 0.1167], ["C", 0.5, 0.8333, 0.1167], ["C", 0.5, 0.3333, 0.1167], ["C", 0.6667, 0.6667, 0.1167], ["C", 0.8333, 0.0, 0.1167], ["C", 0.6667, 0.1667, 0.1167], ["C", 0.8333, 0.5, 0.1167], ["C", 0.0, 0.8333, 0.1167], ["C", 0.0, 0.3333, 0.1167], ["Si", 0.1667, 0.6667, 0.1555], ["Si", 0.3333, 0.0, 0.1555], ["Si", 0.1667, 0.1667, 0.1555], ["Si", 0.3333, 0.5, 0.1555], ["Si", 0.5, 0.8333, 0.1555], ["Si", 0.5, 0.3333, 0.1555], ["Si", 0.6667, 0.6667, 0.1555], ["Si", 0.8333, 0.0, 0.1555], ["Si", 0.6667, 0.1667, 0.1555], ["Si", 0.8333, 0.5, 0.1555], ["Si", 0.0, 0.8333, 0.1555], ["Si", 0.0, 0.3333, 0.1555], ["C", 1.0, 0.5, 0.1684], ["C", 0.1667, 0.8333, 0.1684], ["C", 0.0, 0.0, 0.1684], ["C", 0.1667, 0.3333, 0.1684], ["C", 0.3333, 0.6667, 0.1684], ["C", 0.3333, 0.1667, 0.1684], ["C", 0.5, 0.5, 0.1684], ["C", 0.6667, 0.8333, 0.1684], ["C", 0.5, 1.0, 0.1684], ["C", 0.6667, 0.3333, 0.1684], ["C", 0.8333, 0.6667, 0.1684], ["C", 0.8333, 0.1667, 0.1684], ["Si", 1.0, 0.5, 0.2073], ["Si", 0.1667, 0.8333, 0.2073], ["Si", 0.0, 0.0, 0.2073], ["Si", 0.1667, 0.3333, 0.2073], ["Si", 0.3333, 0.6667, 0.2073], ["Si", 0.3333, 0.1667, 0.2073], ["Si", 0.5, 0.5, 0.2073], ["Si", 0.6667, 0.8333, 0.2073], ["Si", 0.5, 1.0, 0.2073], ["Si", 0.6667, 0.3333, 0.2073], ["Si", 0.8333, 0.6667, 0.2073], ["Si", 0.8333, 0.1667, 0.2073], ["C", 0.1667, 0.6667, 0.2203], ["C", 0.3333, 0.0, 0.2203], ["C", 0.1667, 0.1667, 0.2203], ["C", 0.3333, 0.5, 0.2203], ["C", 0.5, 0.8333, 0.2203], ["C", 0.5, 0.3333, 0.2203], ["C", 0.6667, 0.6667, 0.2203], ["C", 0.8333, 0.0, 0.2203], ["C", 0.6667, 0.1667, 0.2203], ["C", 0.8333, 0.5, 0.2203], ["C", 0.0, 0.8333, 0.2203], ["C", 0.0, 0.3333, 0.2203], ["H", 0.1667, 0.6667, 0.2423], ["H", 0.3333, 0.0, 0.2423], ["H", 0.1667, 0.1667, 0.2423], ["H", 0.3333, 0.5, 0.2423], ["H", 0.5, 0.8333, 0.2423], ["H", 0.5, 0.3333, 0.2423], ["H", 0.6667, 0.6667, 0.2423], ["H", 0.8333, 0.0, 0.2423], ["H", 0.6667, 0.1667, 0.2423], ["H", 0.8333, 0.5, 0.2423], ["H", 0.0, 0.8333, 0.2423], ["H", 0.0, 0.3333, 0.2423], ["O", 0.2006, 0.8688, 0.7996], ["Sr", 0.993, 0.1424, 0.7509], ["Mg", 0.502, 0.2625, 0.8494], ["Mg", 0.7618, 0.6341, 0.7093], ["O", 0.0023, 0.0089, 0.9641], ["O", 0.7074, 0.4279, 0.7138], ["O", 0.7708, 0.6107, 0.8194], ["O", 0.7088, 0.9954, 0.8817], ["Sr", 0.946, 0.8419, 0.7972], ["Mg", 0.5726, 0.5759, 0.8261], ["Sr", 0.8009, 0.1959, 0.6791], ["O", 0.8575, 0.2453, 0.7284], ["Sr", 0.0954, 0.7244, 0.6663], ["O", 0.339, 0.2267, 0.6987], ["Sr", 0.5655, 0.76, 0.6663], ["Mg", 0.9506, 0.1322, 0.8129], ["O", 0.0294, 0.5163, 0.9654], ["O", 0.4513, 0.3162, 0.6481], ["Sr", 0.8852, 0.4575, 0.8248], ["O", 0.1503, 0.0228, 0.7525], ["Mg", 0.346, 0.0069, 0.9487], ["O", 0.8231, 0.723, 0.7499], ["Mg", 0.6804, 0.0109, 0.615], ["O", 0.8376, 0.6838, 0.5976], ["O", 0.4921, 0.9792, 0.9661], ["O", 0.8431, 0.1739, 0.5975], ["Sr", 0.437, 0.5081, 0.8894], ["O", 0.5709, 0.7243, 0.8501], ["O", 0.5614, 0.9862, 0.8352], ["O", 0.0012, 0.499, 0.5994], ["O", 0.4974, 0.4948, 0.5986], ["O", 0.4757, 0.1671, 0.7488], ["O", 0.0092, 0.3464, 0.6466], ["Mg", 0.5118, 0.1806, 0.6226], ["O", 0.6834, 0.3152, 0.8667], ["Sr", 0.6264, 0.8037, 0.7527], ["O", 0.1724, 0.3371, 0.6002], ["Mg", 0.6923, 0.2777, 0.7382], ["Mg", 0.3093, 0.2047, 0.7366], ["O", 0.3664, 0.6928, 0.9027], ["Mg", 0.6624, 0.6531, 0.9482], ["O", 0.5018, 0.0018, 0.6005], ["Mg", 0.5397, 0.3716, 0.6883], ["O", 0.2994, 0.7939, 0.8547], ["Sr", 0.2862, 0.427, 0.6942], ["O", 0.7929, 0.012, 0.6459], ["Mg", 0.3202, 0.0479, 0.7779], ["O", 0.6154, 0.9052, 0.7072], ["Mg", 0.2666, 0.435, 0.7795], ["O", 0.8714, 0.2232, 0.8359], ["O", 0.3333, 0.2591, 0.9156], ["O", 0.9903, 0.6513, 0.893], ["Mg", 0.4895, 0.8353, 0.8731], ["O", 0.4774, 0.5689, 0.79], ["O", 0.6446, 0.8128, 0.965], ["Mg", 0.2367, 0.7536, 0.772], ["Mg", 0.0084, 0.3413, 0.9501], ["Mg", 0.1663, 0.999, 0.6172], ["O", 0.4343, 0.4005, 0.8451], ["Mg", 0.8453, 0.333, 0.6197], ["Sr", 0.7811, 0.4444, 0.9105], ["Mg", 0.4593, 0.3272, 0.948], ["O", 0.1731, 0.5563, 0.7849], ["O", 0.4487, 0.8752, 0.7691], ["O", 0.238, 0.3498, 0.7418], ["O", 0.49, 0.5032, 0.9665], ["O", 0.8274, 0.6662, 0.9663], ["Mg", 0.2039, 0.7426, 0.8892], ["Mg", 0.3215, 0.9618, 0.8339], ["Mg", 0.2893, 0.2286, 0.824], ["O", 0.6717, 0.3293, 0.5973], ["O", 0.0366, 0.9999, 0.9043], ["Mg", 0.001, 0.1745, 0.6249], ["O", 0.3215, 0.6679, 0.5985], ["Sr", 0.8543, 0.7642, 0.8718], ["O", 0.273, 0.9199, 0.9137], ["Sr", 0.3415, 0.7185, 0.9482], ["O", 0.6648, 0.84, 0.5978], ["Mg", 0.2463, 0.0688, 0.8945], ["O", 0.6408, 0.3361, 0.9631], ["O", 0.81, 0.003, 0.7849], ["O", 0.9151, 0.9662, 0.838], ["O", 0.3376, 0.1641, 0.5983], ["O", 0.0071, 0.2464, 0.9175], ["O", 0.9968, 0.0008, 0.5984], ["Sr", 0.0163, 0.8073, 0.934], ["Sr", 0.3884, 0.7216, 0.8157], ["Sr", 0.0099, 0.1641, 0.8735], ["O", 0.3229, 0.1542, 0.9676], ["Mg", 0.2958, 0.135, 0.6642], ["O", 0.1715, 0.8382, 0.5986], ["Mg", 0.3395, 0.3301, 0.6169], ["O", 0.1912, 0.8328, 0.9678], ["O", 0.1503, 0.2453, 0.8008], ["Mg", 0.8231, 0.8375, 0.6172], ["Sr", 0.6416, 0.4843, 0.7714], ["O", 0.2908, 0.1022, 0.8562], ["O", 0.2896, 0.9649, 0.6477], ["Sr", 0.9975, 0.4844, 0.7473], ["O", 0.5488, 0.5623, 0.6962], ["Mg", 0.7151, 0.9269, 0.841], ["Mg", 0.136, 0.1754, 0.9364], ["Sr", 0.6838, 0.512, 0.6301], ["Sr", 0.9279, 0.9565, 0.6776], ["O", 0.7863, 0.7439, 0.6529], ["Mg", 0.3267, 0.8284, 0.6208], ["O", 0.2848, 0.6727, 0.6531], ["O", 0.6824, 0.2555, 0.6471], ["Sr", 0.416, 0.9346, 0.7211], ["O", 0.1722, 0.3328, 0.9665], ["O", 0.4327, 0.1688, 0.8098], ["O", 0.7823, 0.3689, 0.7763], ["O", 0.8354, 0.183, 0.9664], ["O", 0.1255, 0.1146, 0.6465], ["O", 0.6794, 0.6095, 0.9105], ["Mg", 0.701, 0.1478, 0.8598], ["Sr", 0.6356, 0.1077, 0.7917], ["Mg", 0.0368, 0.8271, 0.7351], ["Mg", 0.1663, 0.5098, 0.6227], ["Sr", 0.789, 0.0123, 0.9304], ["O", 0.1645, 0.7439, 0.7353], ["O", 0.9646, 0.7798, 0.6986]]}, "structure_after_r2scan": {"lattice_angstrom": [[9.228, 5.328, 0.0], [-9.228, 5.328, 0.0], [0.0, 0.0, 48.575]], "sites_fractional": [["Si", 0.0009, 0.5027, 0.5653], ["Si", 0.1655, 0.8307, 0.564], ["Si", 0.9997, 0.9996, 0.564], ["Si", 0.1684, 0.3354, 0.5648], ["Si", 0.3313, 0.6659, 0.5645], ["Si", 0.3364, 0.1654, 0.5632], ["Si", 0.4981, 0.4992, 0.5653], ["Si", 0.6634, 0.8329, 0.5648], ["Si", 0.4986, 0.9978, 0.5643], ["Si", 0.6704, 0.3359, 0.564], ["Si", 0.8347, 0.6717, 0.5647], ["Si", 0.8376, 0.168, 0.563], ["C", 0.1657, 0.6659, 0.5511], ["C", 0.3336, 0.9985, 0.551], ["C", 0.1681, 0.1676, 0.552], ["C", 0.3334, 0.5003, 0.5516], ["C", 0.4985, 0.8327, 0.5515], ["C", 0.5018, 0.3339, 0.5515], ["C", 0.6647, 0.6666, 0.552], ["C", 0.8331, 0.9989, 0.5512], ["C", 0.6674, 0.1661, 0.5517], ["C", 0.8352, 0.5034, 0.5518], ["C", 0.0014, 0.835, 0.5511], ["C", 0.0025, 0.3359, 0.5514], ["Si", 0.166, 0.6662, 0.5125], ["Si", 0.3334, 0.9995, 0.5123], ["Si", 0.1668, 0.1669, 0.5126], ["Si", 0.3333, 0.5001, 0.5127], ["Si", 0.4996, 0.833, 0.5126], ["Si", 0.5005, 0.3337, 0.5125], ["Si", 0.6659, 0.6664, 0.5129], ["Si", 0.8331, 0.9993, 0.5124], ["Si", 0.6664, 0.1662, 0.5125], ["Si", 0.8339, 0.5009, 0.5128], ["Si", 0.0002, 0.8335, 0.5124], ["Si", 0.0009, 0.3343, 0.5125], ["C", 0.1667, 0.5, 0.4995], ["C", 0.3333, 0.8333, 0.4995], ["C", 0.1667, 1.0, 0.4995], ["C", 0.3333, 0.3333, 0.4995], ["C", 0.5, 0.6667, 0.4995], ["C", 0.5, 0.1667, 0.4995], ["C", 0.6667, 0.5, 0.4995], ["C", 0.8333, 0.8333, 0.4995], ["C", 0.6667, 1.0, 0.4995], ["C", 0.8333, 0.3333, 0.4995], ["C", 0.0, 0.6667, 0.4995], ["C", 0.0, 0.1667, 0.4995], ["Si", 0.1667, 0.5, 0.4605], ["Si", 0.3333, 0.8333, 0.4605], ["Si", 0.1667, 1.0, 0.4605], ["Si", 0.3333, 0.3333, 0.4605], ["Si", 0.5, 0.6667, 0.4605], ["Si", 0.5, 0.1667, 0.4605], ["Si", 0.6667, 0.5, 0.4605], ["Si", 0.8333, 0.8333, 0.4605], ["Si", 0.6667, 1.0, 0.4605], ["Si", 0.8333, 0.3333, 0.4605], ["Si", 0.0, 0.6667, 0.4605], ["Si", 0.0, 0.1667, 0.4605], ["C", 0.1667, 0.6667, 0.4475], ["C", 0.3333, 0.0, 0.4475], ["C", 0.1667, 0.1667, 0.4475], ["C", 0.3333, 0.5, 0.4475], ["C", 0.5, 0.8333, 0.4475], ["C", 0.5, 0.3333, 0.4475], ["C", 0.6667, 0.6667, 0.4475], ["C", 0.8333, 0.0, 0.4475], ["C", 0.6667, 0.1667, 0.4475], ["C", 0.8333, 0.5, 0.4475], ["C", 0.0, 0.8333, 0.4475], ["C", 0.0, 0.3333, 0.4475], ["Si", 0.1667, 0.6667, 0.4086], ["Si", 0.3333, 0.0, 0.4086], ["Si", 0.1667, 0.1667, 0.4086], ["Si", 0.3333, 0.5, 0.4086], ["Si", 0.5, 0.8333, 0.4086], ["Si", 0.5, 0.3333, 0.4086], ["Si", 0.6667, 0.6667, 0.4086], ["Si", 0.8333, 0.0, 0.4086], ["Si", 0.6667, 0.1667, 0.4086], ["Si", 0.8333, 0.5, 0.4086], ["Si", 0.0, 0.8333, 0.4086], ["Si", 0.0, 0.3333, 0.4086], ["C", 1.0, 0.5, 0.3958], ["C", 0.1667, 0.8333, 0.3958], ["C", 0.0, 0.0, 0.3958], ["C", 0.1667, 0.3333, 0.3958], ["C", 0.3333, 0.6667, 0.3958], ["C", 0.3333, 0.1667, 0.3958], ["C", 0.5, 0.5, 0.3958], ["C", 0.6667, 0.8333, 0.3958], ["C", 0.5, 1.0, 0.3958], ["C", 0.6667, 0.3333, 0.3958], ["C", 0.8333, 0.6667, 0.3958], ["C", 0.8333, 0.1667, 0.3958], ["Si", 1.0, 0.5, 0.3568], ["Si", 0.1667, 0.8333, 0.3568], ["Si", 0.0, 0.0, 0.3568], ["Si", 0.1667, 0.3333, 0.3568], ["Si", 0.3333, 0.6667, 0.3568], ["Si", 0.3333, 0.1667, 0.3568], ["Si", 0.5, 0.5, 0.3568], ["Si", 0.6667, 0.8333, 0.3568], ["Si", 0.5, 1.0, 0.3568], ["Si", 0.6667, 0.3333, 0.3568], ["Si", 0.8333, 0.6667, 0.3568], ["Si", 0.8333, 0.1667, 0.3568], ["C", 0.1667, 0.6667, 0.3438], ["C", 0.3333, 0.0, 0.3438], ["C", 0.1667, 0.1667, 0.3438], ["C", 0.3333, 0.5, 0.3438], ["C", 0.5, 0.8333, 0.3438], ["C", 0.5, 0.3333, 0.3438], ["C", 0.6667, 0.6667, 0.3438], ["C", 0.8333, 0.0, 0.3438], ["C", 0.6667, 0.1667, 0.3438], ["C", 0.8333, 0.5, 0.3438], ["C", 0.0, 0.8333, 0.3438], ["C", 0.0, 0.3333, 0.3438], ["H", 0.1667, 0.6667, 0.3218], ["H", 0.3333, 0.0, 0.3218], ["H", 0.1667, 0.1667, 0.3218], ["H", 0.3333, 0.5, 0.3218], ["H", 0.5, 0.8333, 0.3218], ["H", 0.5, 0.3333, 0.3218], ["H", 0.6667, 0.6667, 0.3218], ["H", 0.8333, 0.0, 0.3218], ["H", 0.6667, 0.1667, 0.3218], ["H", 0.8333, 0.5, 0.3218], ["H", 0.0, 0.8333, 0.3218], ["H", 0.0, 0.3333, 0.3218], ["Si", 0.0006, 0.5002, 0.9985], ["Si", 0.1715, 0.835, 0.0004], ["Si", 0.9994, 0.0011, 0.9975], ["Si", 0.1651, 0.3301, 0.9999], ["Si", 0.3313, 0.6648, 0.0106], ["Si", 0.3292, 0.1636, 0.0007], ["Si", 0.4996, 0.5007, 1.0], ["Si", 0.6654, 0.8299, 0.9986], ["Si", 0.5015, 0.0006, 0.9993], ["Si", 0.6621, 0.3335, 0.9963], ["Si", 0.8347, 0.6655, 0.9993], ["Si", 0.8311, 0.1681, 0.9991], ["C", 0.1643, 0.6655, 0.0139], ["C", 0.3358, 0.0007, 0.0134], ["C", 0.1642, 0.1648, 0.013], ["C", 0.3323, 0.4977, 0.0135], ["C", 0.5008, 0.8329, 0.0131], ["C", 0.4976, 0.3331, 0.0122], ["C", 0.6669, 0.6661, 0.0126], ["C", 0.8308, 0.9985, 0.0114], ["C", 0.6649, 0.1683, 0.0118], ["C", 0.8322, 0.4974, 0.0114], ["C", 0.0018, 0.8342, 0.0118], ["C", 0.0003, 0.3339, 0.0126], ["Si", 0.1646, 0.6661, 0.0531], ["Si", 0.334, 0.001, 0.0518], ["Si", 0.1651, 0.1655, 0.0516], ["Si", 0.333, 0.4982, 0.053], ["Si", 0.5016, 0.8347, 0.0528], ["Si", 0.5006, 0.3334, 0.0513], ["Si", 0.6675, 0.6666, 0.0514], ["Si", 0.8333, 0.9994, 0.0508], ["Si", 0.6662, 0.168, 0.0509], ["Si", 0.8324, 0.4982, 0.0508], ["Si", 0.0004, 0.8343, 0.051], ["Si", 0.9991, 0.3328, 0.0513], ["C", 0.1667, 0.5, 0.0647], ["C", 0.3333, 0.8333, 0.0647], ["C", 0.1667, 1.0, 0.0647], ["C", 0.3333, 0.3333, 0.0647], ["C", 0.5, 0.6667, 0.0647], ["C", 0.5, 0.1667, 0.0647], ["C", 0.6667, 0.5, 0.0647], ["C", 0.8333, 0.8333, 0.0647], ["C", 0.6667, 1.0, 0.0647], ["C", 0.8333, 0.3333, 0.0647], ["C", 0.0, 0.6667, 0.0647], ["C", 0.0, 0.1667, 0.0647], ["Si", 0.1667, 0.5, 0.1037], ["Si", 0.3333, 0.8333, 0.1037], ["Si", 0.1667, 1.0, 0.1037], ["Si", 0.3333, 0.3333, 0.1037], ["Si", 0.5, 0.6667, 0.1037], ["Si", 0.5, 0.1667, 0.1037], ["Si", 0.6667, 0.5, 0.1037], ["Si", 0.8333, 0.8333, 0.1037], ["Si", 0.6667, 1.0, 0.1037], ["Si", 0.8333, 0.3333, 0.1037], ["Si", 0.0, 0.6667, 0.1037], ["Si", 0.0, 0.1667, 0.1037], ["C", 0.1667, 0.6667, 0.1167], ["C", 0.3333, 0.0, 0.1167], ["C", 0.1667, 0.1667, 0.1167], ["C", 0.3333, 0.5, 0.1167], ["C", 0.5, 0.8333, 0.1167], ["C", 0.5, 0.3333, 0.1167], ["C", 0.6667, 0.6667, 0.1167], ["C", 0.8333, 0.0, 0.1167], ["C", 0.6667, 0.1667, 0.1167], ["C", 0.8333, 0.5, 0.1167], ["C", 0.0, 0.8333, 0.1167], ["C", 0.0, 0.3333, 0.1167], ["Si", 0.1667, 0.6667, 0.1555], ["Si", 0.3333, 0.0, 0.1555], ["Si", 0.1667, 0.1667, 0.1555], ["Si", 0.3333, 0.5, 0.1555], ["Si", 0.5, 0.8333, 0.1555], ["Si", 0.5, 0.3333, 0.1555], ["Si", 0.6667, 0.6667, 0.1555], ["Si", 0.8333, 0.0, 0.1555], ["Si", 0.6667, 0.1667, 0.1555], ["Si", 0.8333, 0.5, 0.1555], ["Si", 0.0, 0.8333, 0.1555], ["Si", 0.0, 0.3333, 0.1555], ["C", 1.0, 0.5, 0.1684], ["C", 0.1667, 0.8333, 0.1684], ["C", 0.0, 0.0, 0.1684], ["C", 0.1667, 0.3333, 0.1684], ["C", 0.3333, 0.6667, 0.1684], ["C", 0.3333, 0.1667, 0.1684], ["C", 0.5, 0.5, 0.1684], ["C", 0.6667, 0.8333, 0.1684], ["C", 0.5, 1.0, 0.1684], ["C", 0.6667, 0.3333, 0.1684], ["C", 0.8333, 0.6667, 0.1684], ["C", 0.8333, 0.1667, 0.1684], ["Si", 1.0, 0.5, 0.2073], ["Si", 0.1667, 0.8333, 0.2073], ["Si", 0.0, 0.0, 0.2073], ["Si", 0.1667, 0.3333, 0.2073], ["Si", 0.3333, 0.6667, 0.2073], ["Si", 0.3333, 0.1667, 0.2073], ["Si", 0.5, 0.5, 0.2073], ["Si", 0.6667, 0.8333, 0.2073], ["Si", 0.5, 1.0, 0.2073], ["Si", 0.6667, 0.3333, 0.2073], ["Si", 0.8333, 0.6667, 0.2073], ["Si", 0.8333, 0.1667, 0.2073], ["C", 0.1667, 0.6667, 0.2203], ["C", 0.3333, 0.0, 0.2203], ["C", 0.1667, 0.1667, 0.2203], ["C", 0.3333, 0.5, 0.2203], ["C", 0.5, 0.8333, 0.2203], ["C", 0.5, 0.3333, 0.2203], ["C", 0.6667, 0.6667, 0.2203], ["C", 0.8333, 0.0, 0.2203], ["C", 0.6667, 0.1667, 0.2203], ["C", 0.8333, 0.5, 0.2203], ["C", 0.0, 0.8333, 0.2203], ["C", 0.0, 0.3333, 0.2203], ["H", 0.1667, 0.6667, 0.2423], ["H", 0.3333, 0.0, 0.2423], ["H", 0.1667, 0.1667, 0.2423], ["H", 0.3333, 0.5, 0.2423], ["H", 0.5, 0.8333, 0.2423], ["H", 0.5, 0.3333, 0.2423], ["H", 0.6667, 0.6667, 0.2423], ["H", 0.8333, 0.0, 0.2423], ["H", 0.6667, 0.1667, 0.2423], ["H", 0.8333, 0.5, 0.2423], ["H", 0.0, 0.8333, 0.2423], ["H", 0.0, 0.3333, 0.2423], ["O", 0.1862, 0.87, 0.7999], ["Sr", 1.0, 0.1413, 0.7499], ["Mg", 0.497, 0.2595, 0.8518], ["Mg", 0.7693, 0.6451, 0.7014], ["O", 0.0039, 0.0091, 0.9639], ["O", 0.7121, 0.4358, 0.709], ["O", 0.7814, 0.6203, 0.8151], ["O", 0.7203, 0.0033, 0.882], ["Sr", 0.9477, 0.86, 0.7962], ["Mg", 0.5819, 0.581, 0.8244], ["Sr", 0.7941, 0.1682, 0.6788], ["O", 0.8599, 0.2414, 0.7265], ["Sr", 0.0755, 0.6939, 0.6613], ["O", 0.3302, 0.2265, 0.6975], ["Sr", 0.5638, 0.7648, 0.6658], ["Mg", 0.9543, 0.1472, 0.8127], ["O", 0.0238, 0.514, 0.9652], ["O", 0.4746, 0.3012, 0.6476], ["Sr", 0.9361, 0.491, 0.8167], ["O", 0.1626, 0.0264, 0.7501], ["Mg", 0.3498, 0.0064, 0.949], ["O", 0.8237, 0.7502, 0.7453], ["Mg", 0.6831, 0.022, 0.6173], ["O", 0.8373, 0.6901, 0.5979], ["O", 0.4965, 0.9808, 0.966], ["O", 0.8477, 0.1713, 0.5969], ["Sr", 0.4498, 0.5198, 0.8882], ["O", 0.5768, 0.726, 0.8498], ["O", 0.5827, 0.9939, 0.8349], ["O", 0.0007, 0.4974, 0.5993], ["O", 0.4867, 0.4843, 0.5989], ["O", 0.4867, 0.187, 0.7475], ["O", 0.0051, 0.3471, 0.6466], ["Mg", 0.5185, 0.1768, 0.6195], ["O", 0.6607, 0.2962, 0.8734], ["Sr", 0.6293, 0.8258, 0.7514], ["O", 0.1717, 0.336, 0.5993], ["Mg", 0.7044, 0.2929, 0.7357], ["Mg", 0.3168, 0.2175, 0.7362], ["O", 0.3753, 0.7025, 0.9022], ["Mg", 0.6652, 0.6544, 0.9485], ["O", 0.496, 0.995, 0.599], ["Mg", 0.5333, 0.3735, 0.6877], ["O", 0.3062, 0.8071, 0.8542], ["Sr", 0.2743, 0.4258, 0.6899], ["O", 0.8193, 0.005, 0.6446], ["Mg", 0.3327, 0.0455, 0.7768], ["O", 0.5991, 0.9133, 0.7059], ["Mg", 0.2739, 0.4444, 0.7793], ["O", 0.8849, 0.253, 0.8347], ["O", 0.3345, 0.2677, 0.9149], ["O", 0.9986, 0.6573, 0.8935], ["Mg", 0.4975, 0.8503, 0.8734], ["O", 0.4865, 0.583, 0.7881], ["O", 0.6448, 0.8132, 0.9648], ["Mg", 0.2288, 0.7557, 0.7738], ["Mg", 0.01, 0.3414, 0.9505], ["Mg", 0.1691, 0.9965, 0.6158], ["O", 0.4426, 0.4052, 0.8433], ["Mg", 0.8454, 0.325, 0.6188], ["Sr", 0.7864, 0.4465, 0.913], ["Mg", 0.4594, 0.3283, 0.9477], ["O", 0.1738, 0.5609, 0.7872], ["O", 0.4393, 0.8989, 0.7701], ["O", 0.2327, 0.3624, 0.7403], ["O", 0.4905, 0.5045, 0.9661], ["O", 0.8295, 0.6656, 0.9661], ["Mg", 0.2125, 0.7505, 0.8896], ["Mg", 0.3037, 0.9643, 0.8338], ["Mg", 0.2951, 0.2337, 0.8225], ["O", 0.6785, 0.3352, 0.5979], ["O", 0.0378, 0.9982, 0.904], ["Mg", 0.0052, 0.1752, 0.6233], ["O", 0.321, 0.6653, 0.5978], ["Sr", 0.8699, 0.771, 0.8728], ["O", 0.2817, 0.9293, 0.9132], ["Sr", 0.36, 0.7226, 0.9486], ["O", 0.6642, 0.8451, 0.5986], ["Mg", 0.2497, 0.0749, 0.895], ["O", 0.6408, 0.3362, 0.9628], ["O", 0.8167, 0.0194, 0.7837], ["O", 0.9228, 0.9802, 0.8374], ["O", 0.3409, 0.1594, 0.5975], ["O", 0.0125, 0.2495, 0.9176], ["O", 0.0005, 0.0009, 0.5984], ["Sr", 0.0212, 0.809, 0.9349], ["Sr", 0.4067, 0.742, 0.8157], ["Sr", 0.0267, 0.1723, 0.874], ["O", 0.322, 0.1541, 0.9669], ["Mg", 0.3079, 0.132, 0.6632], ["O", 0.1704, 0.8343, 0.5976], ["Mg", 0.3304, 0.3133, 0.618], ["O", 0.1959, 0.831, 0.9676], ["O", 0.1551, 0.2493, 0.799], ["Mg", 0.8234, 0.8453, 0.6185], ["Sr", 0.6678, 0.5142, 0.7681], ["O", 0.2785, 0.1076, 0.856], ["O", 0.2595, 0.9429, 0.6485], ["Sr", 0.0269, 0.4783, 0.7437], ["O", 0.5385, 0.5603, 0.6918], ["Mg", 0.7235, 0.9287, 0.8433], ["Mg", 0.1416, 0.1802, 0.9375], ["Sr", 0.677, 0.5184, 0.6283], ["Sr", 0.971, 0.9651, 0.6748], ["O", 0.7933, 0.7376, 0.6555], ["Mg", 0.3242, 0.8242, 0.6193], ["O", 0.2841, 0.6595, 0.6528], ["O", 0.6688, 0.1711, 0.641], ["Sr", 0.3992, 0.941, 0.72], ["O", 0.1748, 0.3356, 0.9666], ["O", 0.4312, 0.16, 0.8106], ["O", 0.8062, 0.3916, 0.7722], ["O", 0.8363, 0.1817, 0.9661], ["O", 0.1606, 0.1512, 0.6433], ["O", 0.6887, 0.6193, 0.9104], ["Mg", 0.7155, 0.1615, 0.8602], ["Sr", 0.6463, 0.1285, 0.7926], ["Mg", 0.0373, 0.8254, 0.7339], ["Mg", 0.1681, 0.5045, 0.6209], ["Sr", 0.7978, 0.0125, 0.9305], ["O", 0.1612, 0.7381, 0.7368], ["O", 0.9838, 0.7779, 0.6965]]}, "definitions": "The barrier for holes is the channel's valence edge less the insulator's, and that for electrons is the insulator's conduction edge less the channel's. By our own rule, the glass's valence edge passes over one filled level for every 20 anions, which in oxides usually puts it 0.2 to 0.7 eV under the highest, and with nitrogen can put it further. Its conduction edge passes over up to as many empty levels that are spread over fewer than ten atoms.", "run_times": ["r²SCAN and HSE06 on the channel's crystal (8 atoms): 8 s on 16 vCPUs (Intel Xeon).", "melt, quench and vibrations of the glass with PET-MAD, 6 runs (120 atoms): 2,006 to 2,578 s each on 4 vCPUs (AMD EPYC).", "r²SCAN relaxation of the glass in the DFT code, 6 runs (120 atoms): 99 to 518 s each on 16 vCPUs (AMD EPYC, Intel Xeon).", "levels of the glass in the DFT code, once with HSE06 and twice with dielectric-dependent PBE0, 6 runs (120 atoms): 334 to 900 s each on 16 vCPUs (AMD EPYC, Intel Xeon).", "melt and quench of the insulator on the channel with PET-MAD, 10 runs (290 atoms): 905 to 1,876 s each on 16 vCPUs (AMD EPYC, Intel Xeon).", "r²SCAN relaxation of the stack in the DFT code, 10 runs (386 atoms): 209 to 1,220 s each on 16 vCPUs (AMD EPYC, Intel Xeon)."]}